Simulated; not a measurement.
{"formula": "NbMn2", "space_group": "P6_3/mmc", "property": "relaxed structure and ground state", "method": {"name": "vdW-DF-cx", "program": "VASP 6.6.1", "in_general": "The crystal is relaxed with density functional theory in VASP, a plane-wave PAW code, using vdW-DF-cx, a nonlocal van der Waals functional, with spin. DFT starts from a learned potential's guess (PET-MAD or PET-OMat) where that lies near the starting structure, and from the starting structure too where the guess goes far. A few collinear magnetic orders are tried wherever a moment survives, and the relaxation keeps the starting symmetry unless such an order lowers it. All this is at 0 K, for perfectly ordered crystals, without zero-point energy, spin–orbit coupling or a Hubbard U. VASP gives the energies, forces and stresses, and our own optimiser moves the atoms and the cell, with the stress corrected for the finite cutoff.", "caveats": ["This functional's exchange is a GGA's, which makes a magnetic insulator's gap far too narrow, or closes it. In our test rev-vdW-DF2 gave NiCl₂ 1.0 eV, where HSE06 gave 4.2."]}, "notes": ["This functional's exchange is a GGA's, which makes a magnetic insulator's gap far too narrow, or closes it. In our test rev-vdW-DF2 gave NiCl₂ 1.0 eV, where HSE06 gave 4.2."], "structure": {"cell": {"a": 4.761, "c": 7.82}, "sites": [["Nb", "4f", "1/3", "2/3", 0.0627], ["Mn", "2a", 0, 0, 0], ["Mn", "6h", 0.8287, 0.6574, 0.25]], "relaxed_in": "vdW-DF-cx", "starting_structure": "a calculated one from the Materials Project", "before_relaxation": {"space_group": "P6_3/mmc", "cell": {"a": 5.088, "c": 7.937}, "sites": [["Nb", "4f", "1/3", "2/3", 0.0601], ["Mn", "2a", 0, 0, 0], ["Mn", "6h", 0.8302, 0.6604, 0.25]]}}, "values": {"volume_Å3_per_atom": 12.79, "density_g_per_cm3": 8.77, "formation_energy_eV_per_atom": -0.196, "band_gap_eV": 0.0, "magnetic_order": "antiferromagnetic", "net_spin_moment_μB_per_formula_unit": 0.0, "largest_atomic_spin_moment_μB": 0.57}, "notes_on_the_results": {"notes": ["Relaxed NbMn₂: space group P6_3/mmc, 12 atoms in the primitive cell, 12.79 Å³ per atom, 8.77 g/cm³", "Neighbours: Nb has 12 Mn (6 at 2.79 and 6 at 2.80 Å) and 4 Nb (3 at 2.92 and 1 at 2.93 Å). Mn1 has 6 Mn at 2.41 Å and 6 Nb at 2.79 Å [icosahedron]. Mn2 has 6 Mn (2 at 2.31, 2 at 2.41 and 2 at 2.45 Å) and 6 Nb (2 at 2.79 and 4 at 2.80 Å) [icosahedron].", "Formation energy: −0.196 eV per atom, from bcc Nb (space group Im-3m) and antiferromagnetic fcc Mn (space group Fm-3m, not its usual form).", "Magnetism: undecided, since the lowest states are too close to rank with confidence. The results here are for one of them, which is antiferromagnetic, with no net moment. Spins are parallel out to 3.91 Å, and opposed in half of the Mn1–Mn2 pairs at 4.10 Å and in all of the Mn2–Mn2 pairs at 4.12 Å. That leaves out the Mn atoms with smaller moments. The moments within atomic spheres, whose radii are about 0.4 of each atom's shortest bond and so grow with it, are Mn1 ±0.57; Mn2 ±0.44 and ±0.25 μB. DFT often gives a metal weak moments that the real one lacks, so these may not be real.", "This is the lowest state found from 32 collinear starts. On the structure relaxed from parallel spins, rougher runs with fewer k-points give the states these energies in meV per magnetic atom, by the share of pairs that are opposed: this order (2/3 of Mn2–Mn2 at 2.31 Å and none of Mn1–Mn1 at 3.90 Å), −1.4; no moments, 0. With each relaxed and with the full k-points, this state lies 1.8 meV per magnetic atom below the state without moments. The atoms that count as magnetic here are 3/4 of the Mn.", "Band gap (vdW-DF-cx): none, so it is a metal. The density of states at the Fermi level, averaged over about 0.1 eV, is 1.44 per eV per atom."]}, "run_times": {"this_calculation": ["VASP, vdW-DF-cx single point, 34 runs (12 atoms): from 74 s (196 k-points, light settings) to 38 min (196 k-points, spin-polarised, light settings) on 16 vCPUs, summing to 5.4 h.", "VASP, vdW-DF-cx single point, 7 runs (24 atoms, spin-polarised): from 19 min to 1.7 h (both of those: 96 k-points, light settings) on 32 vCPUs, summing to 4.7 h.", "The learned potential PET-OMat, finite-difference Hessian to precondition DFT's relaxation, 7 runs: from 8 s to 15 s (both of those: 12 atoms) on 4 vCPUs, summing to 81 s.", "VASP, vdW-DF-cx relaxation, 5 runs (12 atoms): from 9.6 min (196 k-points, 4 steps) to 41 min (144 k-points, spin-polarised, 9 steps) on 16 vCPUs, summing to 2.4 h.", "VASP, vdW-DF-cx relaxation, 2 runs (24 atoms, spin-polarised): 81 min (72 k-points, 4 steps) and 1.7 h (60 k-points, 10 steps) on 32 vCPUs.", "VASP, vdW-DF-cx single point with band energies (24 atoms, 160 k-points, bands at 102 k-points, spin-polarised): 54 min on 32 vCPUs (Intel Xeon).", "Together these used 402 vCPU-hours."]}}